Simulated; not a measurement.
{"formula": "Rb7K5O6", "space_group": "Amm2", "property": "relaxed structure and formation energy", "method": {"name": "r²SCAN+rVV10", "program": "dft"}, "notes": ["A learned potential took the relaxation's first steps, and DFT finished it. No distortion of lower symmetry was looked for, except any that an order of spins or orbitals brings, so the crystal may be unstable against one.", "The hull is built from a list of measured and predicted phases of these elements, in the same method. Most of those were relaxed by a learned potential and then loosely by DFT, which in a few left the potential's cell as it was.", "A label such as Rb1 counts that element's sites, in the structure's order.", "The formation energy is relative to bcc Rb, bcc K and O₂ molecules.", "Our list of phases has no other structure of this formula, so none was compared."], "caution": "Some of these results are doubtful; see the notes after them.", "values": {"formation_energy_eV_per_atom": -1.078, "energy_above_hull_meV_per_atom": 87, "cohesive_energy_eV_per_atom": 2.61, "band_gap_eV": 0.88, "gap_is_direct": false, "least_direct_gap_eV": 0.94, "density_g_per_cm3": 3.08, "volume_Å3_per_atom": 26.63, "magnetic_order": "none", "dimensions_of_bonding": 3, "is_polar": true, "nearest_neighbours_Å": {"K–O": 2.59, "Rb–O": 2.64}, "neighbours": {"Rb1, Rb2 and Rb3": "3 O at 2.64 to 2.87 Å [RbO₃, with angles of 102 to 129°]", "K1": "3 O (1 at 2.59 and 2 at 2.60 Å) [KO₃ trigonal plane]", "K2 and K3": "3 O at 2.59 to 2.72 Å [KO₃ trigonal plane]", "O1": "1 K at 2.59 Å and 5 Rb (1 at 2.64 and 4 at 2.79 Å) [OKRb₅ octahedron, angles 74 to 104°]", "O2": "4 K (2 at 2.60 and 2 at 2.72 Å) and 2 Rb at 2.83 Å [OK₄Rb₂ octahedron, angles 73 to 119°]", "O3": "3 K (1 at 2.59, 1 at 2.60 and 1 at 2.69 Å) and 3 Rb (2 at 2.81 and 1 at 2.87 Å) [OK₃Rb₃ octahedron, angles 70 to 118°]", "O4": "2 K at 2.61 and 2.62 Å and 4 Rb (2 at 2.75 and 2 at 2.76 Å) [OK₂Rb₄ octahedron, angles 75 to 105°]"}, "shortest_distances_of_other_pairs_Å": {"Rb–K": 3.14, "K–K": 3.15, "Rb–Rb": 3.37}, "lowest_mixture_of_other_formulas": [{"formula": "RbKO", "space_group": "Pnma", "share_of_atoms": 0.833, "formation_energy_eV_per_atom": -1.174, "structure_is_by_analogy": true}, {"formula": "Rb2O", "space_group": "Fm-3m", "share_of_atoms": 0.167, "formation_energy_eV_per_atom": -1.123, "structure_is_from": "the Materials Project"}], "energy_above_that_mixture_meV_per_atom": 87}, "structure": {"cell": {"a": 12.938, "b": 8.853, "c": 8.369}, "sites": [["Rb", "2a", 0, 0, 0], ["Rb", "4e", 0.5, 0.1905, 0.2594], ["Rb", "8f", 0.1693, 0.1903, 0.3606], ["K", "2a", 0, 0, 0.6246], ["K", "4c", 0.344, 0, 0.6245], ["K", "4c", 0.3271, 0, 0.9999], ["O", "2a", 0, 0, 0.3155], ["O", "2b", 0.5, 0, 0.842], ["O", "4c", 0.1724, 0, 0.7851], ["O", "4c", 0.3346, 0, 0.3126]], "relaxed_in": "r²SCAN+rVV10", "before_relaxation": {"source": "a calculated one from the Alexandria database", "space_group": "Amm2", "cell": {"a": 12.935, "b": 9.35, "c": 8.812}, "sites": [["Rb", "2a", 0, 0, 0], ["Rb", "4e", 0.5, 0.1904, 0.305], ["Rb", "8f", 0.1684, 0.19, 0.3146], ["K", "2a", 0, 0, 0.6219], ["K", "4c", 0.3352, 0, 0.6178], ["K", "4c", 0.3348, 0, 0.9938], ["O", "2a", 0, 0, 0.32], ["O", "2b", 0.5, 0, 0.8067], ["O", "4c", 0.1708, 0, 0.8024], ["O", "4c", 0.3338, 0, 0.3046]]}}, "notes_on_the_results": {"notes": ["No moments survive from a start with parallel spins.", "The band gap is indirect, from the zone-boundary point k = (0.5, 0.5, 0.5) to Γ. The least direct gap lies at Γ. Here k is in the reciprocal axes of the conventional cell.", "At its size, the gap in r²SCAN+rVV10 is typically 20 to 40% too narrow, by our tests, and can be under half the real one."], "on_the_method": {"known_error": "On compounds with a large volume per atom in our tests, it missed measured formation enthalpies by 0.06 eV per atom and volumes by 1.7% on average. Its competing phases and elements may have used any of our builds. Put on one zero, their energies agreed within 0.13 meV per atom in nine of ten, but about one magnetic run in fifty ended in another state."}}, "run_times": {"relaxation_and_ground_state": ["The learned potential PET-MAD, first guess at the structure, which DFT may not use (18 atoms): 15 s on 4 vCPUs (AMD EPYC).", "r²SCAN+rVV10 single point (18 atoms, 18 k-points, spin-polarised): 36 s on 4 vCPUs (Intel Xeon).", "r²SCAN+rVV10 single point (18 atoms, 72 k-points): 31 s on 16 vCPUs (Intel Xeon).", "r²SCAN+rVV10 relaxation (18 atoms, 48 k-points, 7 steps): 22 s on 16 vCPUs (Intel Xeon).", "r²SCAN+rVV10 single point with band energies, 2 runs (18 atoms, 48 k-points): 15 s (bands at 34 k-points) and 18 s (bands at 70 k-points) on 16 vCPUs (Intel Xeon).", "Together these used 26 vCPU-minutes."]}}